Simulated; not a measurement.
{"formula": "Sr10Fe10O29", "space_group": "Pmmm", "property": "Bader charges", "method": {"name": "r²SCAN+U (U = 2.5 eV on Fe), with Bader's analysis of the density", "program": "our DFT code", "known_error": "In our tests on over 100 crystals, our DFT code's and VASP's mean charges of an element differed by 0.01 e in the median, and by about 0.3 e at most, in perchlorates, where our DFT code's match a calculation with all the electrons."}, "notes": ["Sites are numbered by element in the order of the structure's list, and are given only where an element's atoms differ by 0.05 e or more.", "A Bader charge is not an oxidation state: in a salt it's usually smaller, and in an alloy it also counts how the atoms share the space.", "Our own script averages the atoms' charges, and gives any maximum of the density on a bond between two like atoms of a non-metal or metalloid to those atoms.", "Electrons between the atoms, as in an electride, count as an atom's unless the density has a maximum there.", "The remaining notes are on the crystal's structure and ground state.", "r²SCAN+U can choose the wrong magnetic order, or give one to a crystal that really has none."], "caution": "The crystal's structure or ground state is in some doubt; see the notes after the results.", "values": {"mean_charges_e": {"Sr": 1.63, "Fe": 1.93, "O": -1.23}, "charges_of_unlike_sites_e": {"Fe1": 1.96, "Fe2": 1.97, "Fe3": 1.95, "Fe4": 1.96, "Fe5": 1.83, "Fe6": 1.96, "O1": -1.21, "O2": -1.21, "O3": -1.2, "O4": -1.21, "O5": -1.25, "O6": -1.2, "O7": -1.27, "O8": -1.22, "O9": -1.26, "O10": -1.19, "O11": -1.26, "O12": -1.2, "O13": -1.22, "O14": -1.25}, "mean_basin_volumes_Å3": {"Sr": 15.2, "Fe": 7.1, "O": 12.1}}, "structure": {"cell": {"a": 3.846, "b": 7.735, "c": 19.331}, "sites": [["Sr", "2m", 0, 0.2348, 0], ["Sr", "4u", 0, 0.246, 0.202], ["Sr", "4u", 0, 0.2502, 0.4006], ["Fe", "1d", 0.5, 0, 0.5], ["Fe", "1h", 0.5, 0.5, 0.5], ["Fe", "2s", 0.5, 0, 0.1005], ["Fe", "2s", 0.5, 0, 0.3003], ["Fe", "2t", 0.5, 0.5, 0.1045], ["Fe", "2t", 0.5, 0.5, 0.3009], ["O", "1b", 0.5, 0, 0], ["O", "1c", 0, 0, 0.5], ["O", "1g", 0, 0.5, 0.5], ["O", "2p", 0.5, 0.2491, 0.5], ["O", "2q", 0, 0, 0.1005], ["O", "2q", 0, 0, 0.2997], ["O", "2r", 0, 0.5, 0.0843], ["O", "2r", 0, 0.5, 0.3008], ["O", "2s", 0.5, 0, 0.1999], ["O", "2s", 0.5, 0, 0.3991], ["O", "2t", 0.5, 0.5, 0.2009], ["O", "2t", 0.5, 0.5, 0.4013], ["O", "4v", 0.5, 0.2473, 0.3002], ["O", "4v", 0.5, 0.2589, 0.094]], "relaxed_in": "r²SCAN+U (U = 2.5 eV on Fe)", "starting_structure": "a calculated one from the Materials Project"}, "ground_state": {"method": "r²SCAN+U", "program": "our DFT code", "energy_above_hull_meV_per_atom": 7, "magnetic_order": "ferrimagnetic", "kind_of_order_is_decided_in_this_method": false}, "notes_on_the_results": {"notes": ["The remaining notes are on the crystal's structure and ground state.", "The magnetic order is undecided, since the lowest states are too close to rank with confidence.", "The crystal comes out as a metal with its U, which suits insulators: a U favours moments, and an order of charges or orbitals that would open a gap can be missed."]}, "run_times": {"this_property": ["Our DFT code, r²SCAN+U single point with Bader charges (49 atoms, 160 k-points, spin-polarised): 4.2 min on 16 vCPUs (AMD EPYC)."]}}